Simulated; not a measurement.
{"material": "amorphous SiO₂/largely crystalline HfO₂ with an oxide layer of 75% Rb and 25% Y", "family": "dipole layers between amorphous silica and largely crystalline hafnia", "design": {"dopant": "Rb", "codopant": "Y", "share": 25}, "added_cations_1e14_per_cm2": {"Rb": 5.44, "Y": 1.81}, "method": "Learned potentials made this structure. NEP89 quenched the two films, and PET-MAD relaxed them, and then, with every mass set to 25 u, melted the middle of the stack at 5000 K, held it at 3200 K for 4.5 ps, cooled it to 1400 K in 9 ps and then to 100 K, and relaxed it. r²SCAN at 500 eV (PAW, Γ point, dipole correction) then relaxed it for up to 12 steps, towards 0.12 eV/Å. Atoms tagged 0 stayed where the potentials put them, and those tagged 2 moved as one body. The undoped stacks' and crystalline oxides' values were calculated beforehand in the DFT code, with the same PAW files. A threshold shift is the vacuum step of a blank, which is the same stack with a layer of HfO₂, less this stack's.", "check_against_measurements": "This method missed its check: for six elements, differences between mean shifts were 0.32 V off, where 0.25 was allowed and predicting no change gives 0.44. That supports a large change's direction, and not its size. The other quantities are unchecked. No measured shift was compared for Rb. Measured with Y alone, in other stacks: −0.14 V for 0.1 nm of its oxide, and −0.22 V for 0.7 nm (Zheng et al., IEEE Transactions on Electron Devices, 2022).", "limits": "There is no silicon channel, gate metal or fixed charge, and the layer was put at the interface by hand. The potentials have no explicit long-range electrostatics. PET-MAD's energies favour large dipoles more than r²SCAN's do, so it probably exaggerates differences between layers. The slab's free faces can set its gap. The melt's height is fixed by an assumed volume for each oxide, which the added thickness mostly repeats.", "note": "This is one small glass. Its step scatters from glass to glass by 0.6 to 1.2 V, depending on the layer, so only the mean of many is a prediction. A state's shares are as the DFT code divides it among the atoms, and another division would give other shares.", "zero_of_the_shifts": "The blank only adds HfO₂ to HfO₂, which should shift nothing, yet its vacuum step lies 0.26 ± 0.05 V from that of the stack with no layer, for an unknown cause. So the zero of these shifts is unsure by about that much, and those from the blank were mostly more negative than the measured ones.", "threshold_shift_of_all_cells_V": {"mean": -1.668, "standard_error": 0.107, "cells": 122, "mean_from_the_stack_with_no_layer": -1.406}, "r2SCAN": {"vacuum_step_hafnia_less_silica_eV": 0.663, "slab_gap_eV": 2.776, "highest_filled_state_shares": {"O": 0.92, "Si": 0.0, "Hf": 0.05, "Rb": 0.03, "Y": 0.0}, "lowest_empty_state_shares": {"O": 0.67, "Si": 0.22, "Hf": 0.0, "Rb": 0.11, "Y": 0.0}, "threshold_shift_V": -2.353, "largest_force_left_eV_per_angstrom": 0.048, "dopants": {"Rb": {"effective_coordination_number": 4.43, "oxygen_bond_angstrom": 2.848, "share_of_its_oxygens_on_Si": 0.48, "share_of_its_oxygens_on_Hf": 0.52}, "Y": {"effective_coordination_number": 5.19, "oxygen_bond_angstrom": 2.214, "share_of_its_oxygens_on_Si": 0.2, "share_of_its_oxygens_on_Hf": 0.7}}, "Si_O_Si_bridges": 46, "oxygens_on_one_Si": 4, "O_O_bonds": 0}, "structure_from_the_learned_potentials": {"cell_angstrom": [10.5, 10.5, 29.0], "elements": "O O O O O O O O O Si O O Si Si O Si Si Si O O O O O O O Si O O O O O Si O O O O O O O O O O Si Si Si O Si O O O Si O O O Si Si O O Si Si Si O Si O Si Si O O Si O Si Si O Hf O O O O O O O Hf Hf O O O Hf Hf O Hf O O O Hf Hf O Hf O O O Hf O O O O O O Hf O O O O Hf O O Hf O Hf Hf O O O O Hf O Hf O O O O O Hf O Hf Hf O Hf Hf O Hf O Hf O O Rb O O Rb Rb Rb Rb Y Rb O Y O O O", "tags": "10010001001010111010110111011000110111100011001000000010111011111011000022212112122111212112221111111212121121222111112212211211122222122122212211111111111111", "positions_angstrom": [[2.492, 2.715, 10.021], [7.977, 2.748, 6.674], [0.426, 9.484, 7.256], [2.832, 9.548, 12.439], [2.584, 2.646, 5.546], [4.185, 0.449, 6.008], [9.515, 9.741, 5.07], [1.669, 5.729, 9.706], [2.039, 4.202, 7.573], [7.746, 1.691, 7.869], [0.367, 9.728, 11.796], [6.371, 1.012, 7.413], [2.874, 1.344, 9.189], [0.568, 9.525, 5.63], [8.479, 4.079, 14.543], [5.449, 5.575, 9.358], [1.57, 5.83, 11.304], [9.56, 9.828, 8.044], [6.16, 10.053, 10.126], [1.297, 8.131, 5.132], [8.689, 6.213, 9.823], [4.499, 1.348, 9.222], [8.597, 4.931, 5.432], [8.73, 8.049, 11.709], [7.29, 1.974, 9.405], [2.424, 2.934, 11.635], [0.085, 3.268, 6.044], [8.462, 5.184, 12.087], [5.943, 7.166, 9.436], [8.351, 9.051, 7.288], [9.152, 0.88, 7.874], [5.559, 10.349, 6.666], [3.828, 3.237, 12.392], [0.149, 6.441, 11.695], [2.138, 6.81, 7.308], [2.224, 0.149, 10.079], [9.576, 9.422, 9.595], [5.804, 2.053, 11.364], [1.557, 4.286, 11.902], [9.245, 4.48, 8.016], [2.243, 1.184, 7.699], [7.773, 6.522, 7.384], [9.067, 6.502, 11.353], [3.658, 8.149, 12.03], [9.147, 3.828, 6.508], [1.614, 5.299, 5.25], [5.346, 3.56, 11.862], [8.038, 7.598, 5.047], [1.598, 0.23, 5.297], [6.657, 4.666, 8.643], [1.607, 3.85, 6.054], [4.051, 5.562, 8.566], [10.165, 6.702, 6.412], [6.602, 9.758, 5.526], [5.949, 1.187, 9.977], [1.216, 6.734, 5.973], [1.759, 1.545, 12.228], [4.706, 7.899, 13.179], [5.364, 8.739, 9.436], [2.69, 1.112, 6.129], [7.62, 4.951, 13.504], [2.681, 6.82, 11.909], [9.316, 9.538, 11.219], [4.125, 8.51, 10.477], [1.772, 10.475, 11.632], [8.066, 5.465, 8.564], [5.245, 4.771, 10.771], [8.447, 0.2, 11.789], [8.619, 6.443, 6.011], [5.19, 9.317, 7.897], [2.451, 5.576, 8.321], [8.099, 9.102, 5.677], [5.547, 3.975, 22.136], [4.077, 7.476, 23.523], [2.781, 2.229, 23.898], [1.628, 5.707, 20.261], [5.224, 9.225, 23.949], [7.169, 5.669, 16.508], [6.852, 2.223, 20.335], [8.076, 3.977, 21.946], [9.687, 0.447, 18.341], [6.663, 5.725, 22.427], [1.412, 2.228, 22.423], [1.663, 2.246, 20.258], [7.013, 0.693, 18.231], [9.703, 7.229, 18.74], [1.414, 9.227, 22.421], [0.6, 5.834, 18.309], [10.475, 2.225, 23.95], [3.018, 0.455, 19.722], [6.306, 4.009, 13.062], [2.782, 9.23, 23.896], [2.78, 5.731, 23.897], [4.077, 0.475, 23.526], [8.133, 3.857, 19.877], [4.19, 5.851, 19.6], [3.058, 3.987, 19.739], [1.651, 0.513, 18.258], [1.672, 3.951, 18.253], [9.88, 2.707, 16.834], [8.016, 7.608, 19.826], [2.827, 7.477, 21.939], [4.345, 0.726, 18.054], [5.222, 5.725, 23.949], [10.452, 5.528, 16.42], [8.031, 5.728, 23.902], [7.186, 5.669, 20.268], [5.58, 2.185, 18.679], [0.297, 3.978, 22.137], [4.508, 6.246, 16.618], [0.298, 7.478, 22.136], [10.475, 9.227, 23.949], [9.328, 7.477, 23.529], [5.924, 9.152, 15.901], [9.415, 2.261, 20.007], [5.729, 5.565, 17.983], [9.517, 4.596, 18.699], [0.281, 9.175, 18.485], [4.076, 3.974, 23.527], [8.077, 0.477, 21.944], [6.856, 9.313, 20.275], [8.033, 2.229, 23.903], [8.078, 7.476, 21.944], [0.335, 2.145, 18.533], [4.478, 3.804, 18.117], [6.664, 2.227, 22.429], [6.583, 7.425, 18.425], [7.068, 3.684, 18.133], [4.074, 9.108, 19.503], [2.826, 0.477, 21.94], [5.549, 0.477, 22.136], [9.329, 0.476, 23.527], [0.298, 0.477, 22.132], [1.412, 5.728, 22.423], [2.997, 7.48, 19.849], [5.223, 2.226, 23.953], [6.665, 9.226, 22.426], [8.288, 0.465, 19.814], [5.551, 7.476, 22.135], [9.327, 3.976, 23.53], [8.032, 9.229, 23.901], [8.819, 4.402, 16.578], [2.824, 3.977, 21.942], [10.474, 5.727, 23.951], [6.224, 10.279, 13.246], [9.314, 9.23, 20.028], [4.166, 2.224, 20.126], [2.814, 4.093, 15.772], [2.717, 9.602, 15.959], [8.687, 0.447, 15.889], [9.907, 7.491, 14.645], [5.736, 9.433, 18.051], [9.378, 2.649, 11.307], [1.835, 7.504, 18.21], [5.768, 7.2, 15.167], [7.285, 6.45, 13.868], [1.658, 9.238, 20.297], [0.102, 9.077, 16.588]]}, "structure_after_r2SCAN": {"cell_angstrom": [10.5, 10.5, 29.0], "elements": "O O O O O O O O O Si O O Si Si O Si Si Si O O O O O O O Si O O O O O Si O O O O O O O O O O Si Si Si O Si O O O Si O O O Si Si O O Si Si Si O Si O Si Si O O Si O Si Si O Hf O O O O O O O Hf Hf O O O Hf Hf O Hf O O O Hf Hf O Hf O O O Hf O O O O O O Hf O O O O Hf O O Hf O Hf Hf O O O O Hf O Hf O O O O O Hf O Hf Hf O Hf Hf O Hf O Hf O O Rb O O Rb Rb Rb Rb Y Rb O Y O O O", "tags": "10010001001010111010110111011000110111100011001000000010111011111011000022212112122111212112221111111212121121222111112212211211122222122122212211111111111111", "positions_angstrom": [[2.489, 2.758, 9.994], [7.977, 2.748, 6.674], [0.426, 9.484, 7.256], [2.701, 9.574, 12.374], [2.584, 2.646, 5.546], [4.185, 0.449, 6.008], [9.515, 9.741, 5.07], [1.642, 5.744, 9.684], [2.039, 4.202, 7.573], [7.746, 1.691, 7.869], [0.223, 9.884, 11.828], [6.371, 1.012, 7.413], [2.856, 1.366, 9.197], [0.568, 9.525, 5.63], [8.262, 4.332, 14.56], [5.448, 5.59, 9.354], [1.496, 5.862, 11.28], [9.56, 9.828, 8.044], [6.112, 10.061, 10.136], [1.297, 8.131, 5.132], [8.675, 6.252, 9.798], [4.479, 1.333, 9.237], [8.597, 4.931, 5.432], [8.668, 8.118, 11.674], [7.274, 1.977, 9.395], [2.366, 2.979, 11.602], [0.085, 3.268, 6.044], [8.298, 5.327, 12.099], [5.917, 7.186, 9.445], [8.351, 9.051, 7.288], [9.152, 0.88, 7.874], [5.559, 10.349, 6.666], [3.766, 3.268, 12.357], [0.072, 6.461, 11.668], [2.138, 6.81, 7.308], [2.12, 0.204, 10.059], [9.558, 9.438, 9.592], [5.775, 2.108, 11.355], [1.489, 4.32, 11.878], [9.245, 4.48, 8.016], [2.243, 1.184, 7.699], [7.773, 6.522, 7.384], [8.991, 6.569, 11.339], [3.558, 8.196, 11.983], [9.147, 3.828, 6.508], [1.614, 5.299, 5.25], [5.281, 3.601, 11.85], [8.038, 7.598, 5.047], [1.598, 0.23, 5.297], [6.657, 4.666, 8.643], [1.607, 3.85, 6.054], [4.051, 5.562, 8.566], [10.165, 6.702, 6.412], [6.602, 9.758, 5.526], [5.945, 1.201, 9.995], [1.216, 6.734, 5.973], [1.687, 1.608, 12.21], [4.604, 8.002, 13.13], [5.324, 8.754, 9.447], [2.69, 1.112, 6.129], [7.403, 5.17, 13.497], [2.606, 6.85, 11.882], [9.206, 9.616, 11.196], [4.04, 8.532, 10.423], [1.662, 10.543, 11.61], [8.066, 5.465, 8.564], [5.207, 4.796, 10.752], [8.269, 0.249, 11.718], [8.619, 6.443, 6.011], [5.19, 9.317, 7.897], [2.451, 5.576, 8.321], [8.099, 9.102, 5.677], [5.085, 4.331, 22.102], [3.615, 7.831, 23.489], [2.32, 2.584, 23.864], [1.19, 6.065, 20.225], [4.762, 9.581, 23.915], [6.81, 5.977, 16.489], [6.398, 2.574, 20.299], [7.615, 4.332, 21.912], [9.251, 0.795, 18.341], [6.202, 6.081, 22.392], [0.951, 2.584, 22.389], [1.222, 2.596, 20.222], [6.574, 1.051, 18.189], [9.265, 7.569, 18.735], [0.952, 9.583, 22.387], [0.176, 6.19, 18.321], [10.013, 2.581, 23.916], [2.573, 0.799, 19.693], [6.183, 4.102, 13.066], [2.321, 9.586, 23.862], [2.319, 6.087, 23.863], [3.615, 0.831, 23.492], [7.683, 4.196, 19.858], [3.754, 6.217, 19.553], [2.619, 4.333, 19.722], [1.217, 0.863, 18.226], [1.24, 4.299, 18.241], [9.482, 3.02, 16.803], [7.56, 7.961, 19.799], [2.365, 7.833, 21.904], [3.902, 1.072, 18.009], [4.76, 6.08, 23.914], [10.079, 5.87, 16.413], [7.57, 6.084, 23.868], [6.716, 6.013, 20.198], [5.126, 2.528, 18.65], [-0.165, 4.333, 22.102], [4.159, 6.565, 16.57], [-0.164, 7.833, 22.102], [10.014, 9.583, 23.915], [8.866, 7.832, 23.494], [5.593, 9.461, 15.864], [8.961, 2.612, 19.98], [5.329, 5.887, 17.993], [9.092, 4.936, 18.685], [-0.174, 9.52, 18.481], [3.614, 4.33, 23.492], [7.615, 0.832, 21.91], [6.397, 9.666, 20.214], [7.572, 2.584, 23.869], [7.617, 7.831, 21.91], [-0.095, 2.485, 18.534], [4.039, 4.159, 18.104], [6.203, 2.583, 22.394], [6.168, 7.773, 18.35], [6.629, 4.021, 18.104], [3.626, 9.453, 19.445], [2.365, 0.833, 21.906], [5.087, 0.833, 22.102], [8.868, 0.831, 23.493], [-0.164, 0.832, 22.098], [0.95, 6.084, 22.388], [2.555, 7.834, 19.828], [4.762, 2.582, 23.919], [6.203, 9.582, 22.392], [7.832, 0.817, 19.794], [5.089, 7.832, 22.101], [8.865, 4.332, 23.496], [7.571, 9.585, 23.867], [8.46, 4.734, 16.604], [2.363, 4.333, 21.908], [10.012, 6.083, 23.917], [5.969, 10.411, 13.271], [8.854, 9.576, 20.002], [3.721, 2.563, 20.096], [2.365, 4.583, 15.798], [2.334, 9.851, 16.043], [8.233, 0.767, 15.921], [9.611, 7.811, 14.629], [5.311, 9.78, 18.02], [9.274, 2.642, 12.376], [1.404, 7.852, 18.174], [5.55, 7.457, 15.215], [7.017, 6.657, 13.813], [1.206, 9.591, 20.248], [-0.34, 9.436, 16.57]]}, "run_times": ["melt and quench of 2 cells with the learned potential PET-MAD, 64 runs (158 atoms): 3,027 to 5,849 s each on 4 vCPUs (AMD EPYC).", "r²SCAN relaxation, 123 runs (158 atoms): 144 to 1,060 s each on 16 vCPUs (AMD EPYC, Intel Xeon).", "HSE06 single point, 4 runs (158 atoms): 428 to 952 s each on 16 vCPUs (AMD EPYC, Intel Xeon)."]}